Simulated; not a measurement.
{"formula": "MoO3", "space_group": "Pc", "property": "Seebeck coefficient against doping and temperature", "of": {"carriers": "electrons"}, "method": {"name": "Boltzmann equation at a constant relaxation time, on HSE06's bands with spin–orbit coupling, as our own script fitted them to its levels and r²SCAN's", "program": "The DFT code and BoltzTraP2 26.3.1", "known_error": "In our only tests with gaps over 1 eV in r²SCAN, on three oxides and TiCoSb, whose gaps reach 2.2 eV, it fell short of all 14 measured coefficients, typically by a third."}, "notes": ["BoltzTraP2 interpolated the bands from 639 k-points that symmetry leaves distinct, and misses further points near the edges by about 3 meV.", "Each mass is that of one parabolic band with as many electrons and the same conductivity or Seebeck coefficient.", "The values without an axis are for grains of all orientations side by side. In so low a symmetry the axes are the conductivity's principal ones, which are found anew at each doping and temperature.", "While one sign of carrier conducts, the coefficient depends on how the relaxation time changes with energy, and not on its length. The second set of values has scattering in proportion to the density of states, which in doped crystals missed measurements by more, nearly always falling short, and sometimes had the wrong sign.", "Doping only moves the Fermi level in the static crystal's bands, which is crude at 10²¹ per cm³. Phonon drag and polarons are left out, and whether the crystal can be so doped or so heated isn't calculated.", "The remaining notes are on the crystal's structure and ground state.", "The gap in r²SCAN is typically 20 to 30% too narrow, by our tests."], "caution": "Some of these results are doubtful; see the notes after them.", "values": {"net_doping_per_cm3": [1e+18, 1e+19, 1e+20, 1e+21], "seebeck_coefficient_microvolt_per_K": {"300 K": [-632, -435, -244, -87], "600 K": [-731, -532, -336, -156], "900 K": [-784, -586, -388, -198]}, "seebeck_coefficient_with_scattering_by_density_of_states_microvolt_per_K": {"300 K": [-547, -351, -171, -38], "600 K": [-658, -460, -266, -94], "900 K": [-720, -522, -325, -142]}, "seebeck_coefficient_by_axis_microvolt_per_K": {"best conducting": {"300 K": [-611, -414, -224, -82], "600 K": [-718, -520, -325, -162], "900 K": [-788, -590, -393, -211]}, "second": {"300 K": [-640, -442, -250, -98], "600 K": [-751, -553, -355, -156], "900 K": [-784, -586, -387, -188]}, "third": {"300 K": [-664, -466, -272, -83], "600 K": [-728, -530, -333, -150], "900 K": [-778, -580, -382, -192]}}, "conductivity_over_relaxation_time_1e18_per_ohm_m_s": {"300 K": [0.024, 0.24, 2.3, 18], "600 K": [0.018, 0.18, 1.8, 15], "900 K": [0.014, 0.14, 1.4, 13]}, "conductivity_over_relaxation_time_by_axis_1e18_per_ohm_m_s": {"best conducting": {"300 K": [0.034, 0.34, 3.1, 21], "600 K": [0.022, 0.22, 2.1, 18], "900 K": [0.017, 0.17, 1.7, 16]}, "second": {"300 K": [0.021, 0.21, 2.1, 17], "600 K": [0.016, 0.16, 1.6, 14], "900 K": [0.014, 0.14, 1.3, 12]}, "third": {"300 K": [0.017, 0.17, 1.8, 17], "600 K": [0.016, 0.16, 1.6, 13], "900 K": [0.013, 0.13, 1.2, 11]}}, "fermi_level_above_the_conduction_band_bottom_eV": {"300 K": [-0.12, -0.06, 0.0, 0.1], "600 K": [-0.31, -0.19, -0.07, 0.07], "900 K": [-0.53, -0.35, -0.17, 0.03]}, "conductivity_mass_in_electron_masses": {"300 K": [1.2, 1.2, 1.2, 1.6], "600 K": [1.6, 1.6, 1.6, 1.8], "900 K": [2.0, 2.0, 2.0, 2.2]}, "seebeck_mass_in_electron_masses": {"300 K": [2.9, 2.9, 3.0, 3.1], "600 K": [3.1, 3.1, 3.2, 3.2], "900 K": [3.2, 3.2, 3.2, 3.2]}, "highest_power_factor_over_relaxation_time_1e10_W_per_m_K2_s": {"300 K": 17, "600 K": 37, "900 K": 51}, "doping_at_that_power_factor_per_cm3": {"300 K": 3e+20, "600 K": 9e+20, "900 K": 1e+21}, "seebeck_coefficient_at_that_power_factor_microvolt_per_K": {"300 K": -155, "600 K": -162, "900 K": -198}, "gap_of_these_bands_eV": 3.49}, "structure": {"cell": {"a": 5.341, "b": 5.375, "c": 9.215, "beta": 124.83}, "sites": [["Mo", "2a", 0, 0.2418, 0], ["Mo", "2a", 0.4997, 0.2448, 0.4857], ["O", "2a", 0.2611, 0.4668, 0.4858], ["O", "2a", 0.3242, 0.0316, 0.9849], ["O", "2a", 0.3841, 0.2579, 0.264], ["O", "2a", 0.7641, 0.2426, 0.7688], ["O", "2a", 0.8202, 0.4669, 0.0487], ["O", "2a", 0.8862, 0.0355, 0.5488]], "relaxed_in": "r²SCAN", "starting_structure": "a calculated one from the Materials Project"}, "ground_state": {"method": "r²SCAN", "program": "dft", "energy_above_hull_meV_per_atom": 15, "magnetic_order": "none"}, "notes_on_the_results": {"notes": ["The bands are r²SCAN's, corrected by a fit to HSE06's own levels at 40 k-points. Near the edges the fit misses a point that is left out of it by about 4 meV, on average.", "The bands have a gap of 3.49 eV, against a gap of 2.55 eV in r²SCAN with spin–orbit coupling.", "Within 0.3 eV of their bottom, the conduction bands have minima at a point near k = (0.29, 0, −0.62) (2 valleys, in one spin–orbit branch), at a point near k = (0.01, 0, −0.33) (2 valleys, in one spin–orbit branch), at a point near k = (0, 0.31, 0.27) (2 valleys, in one spin–orbit branch, 0.03 eV higher), at a point near k = (0, 0, 0.33) (2 valleys, in one spin–orbit branch, 0.07 eV higher) and further off at other points. Here k is in the reciprocal axes of the conventional cell. Valleys with a barrier of under 15 meV between them count as one. Where the coupling parts the spins, a valley that is named for a point may lie beside it.", "The highest power factor is sought among the dopings of 10¹⁷ to 10²¹ per cm³ that give the coefficient the carriers' own sign, and leave the Fermi level within 0.5 eV of the gap. At 900 K it is still rising at one of those limits.", "The remaining notes are on the crystal's structure and ground state.", "The crystal's relaxation began in space group P1 with 16 atoms in the primitive cell, and ended within 0.03 Å of the higher symmetry of space group Pc.", "The crystal lies 15 meV per atom above another structure of this formula, one from the Materials Project in space group P2_1/c."]}, "run_times": {"this_property": ["r²SCAN+SOC single point with band energies, 9 runs (16 atoms, 48 k-points): from 17 s (bands at 8 k-points) to 54 s (bands at 103 k-points) on 16 vCPUs (AMD EPYC), summing to 6.4 min.", "Gaussian-process model of a hybrid's correction to the bands, 3 runs: 8 to 10 s each on 4 vCPUs (AMD EPYC), summing to 27 s.", "HSE06+SOC single point with band energies, 2 runs (16 atoms, 18 k-points, light settings): 2.5 min (bands at 12 k-points) and 3.2 min (bands at 18 k-points) on 16 vCPUs (AMD EPYC).", "BoltzTraP2, band interpolation and Boltzmann transport (16 atoms, 36 bands, 639 irreducible k-points): 19 s on 4 vCPUs (AMD EPYC).", "BoltzTraP2, band interpolation and search for valleys (16 atoms, 36 bands, 639 irreducible k-points): 9 s on 4 vCPUs (AMD EPYC).", "Together these used 3.3 vCPU-hours."]}}